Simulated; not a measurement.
{"formula": "Sr2CrN3", "space_group": "Cmcm", "property": "relaxed structure and formation energy", "method": {"name": "r²SCAN", "program": "dft", "known_error": "On magnetic metals in our tests, it missed measured formation enthalpies by 0.08 eV per atom and volumes by 2% on average. Its competing phases and elements may have used any of our builds. Put on one zero, their energies agreed within 0.13 meV per atom in nine of ten, but about one magnetic run in fifty ended in another state."}, "notes": ["A learned potential took the relaxation's first steps, and DFT finished it. No distortion of lower symmetry was looked for, except any that an order of spins or orbitals brings, so the crystal may be unstable against one.", "The hull is built from a list of measured and predicted phases of these elements, in the same method. Most of those were relaxed by a learned potential and then loosely by DFT, which in a few left the potential's cell as it was.", "In our tests the cohesive energies of 22 transition metals missed by 0.4 eV per atom on average, and a compound carries its elements' errors in proportion.", "The states at the Fermi level are averaged over about 0.1 eV.", "A label such as N1 counts that element's sites, in the structure's order.", "The formation energy is relative to fcc Sr (ferromagnetic in r²SCAN, unlike the real metal; the moments lower that metal by about 8 meV per Sr atom), antiferromagnetic bcc Cr and N₂ molecules."], "caution": "Some of these results are doubtful; see the notes after them.", "values": {"formation_energy_eV_per_atom": -0.989, "energy_above_hull_meV_per_atom": 104, "cohesive_energy_eV_per_atom": 4.56, "band_gap_eV": 0.0, "states_at_fermi_level_per_eV_per_atom": 0.33, "unenhanced_sommerfeld_coefficient_mJ_per_K2_per_mol_of_atoms": 0.78, "density_g_per_cm3": 4.58, "volume_Å3_per_atom": 16.26, "magnetic_order": "ferromagnetic", "kind_of_order_is_decided_in_this_method": false, "net_moment_μB_per_formula_unit": 0.39, "dimensions_of_bonding": 3, "is_polar": false, "nearest_neighbours_Å": {"Cr–N": 1.74, "Sr–N": 2.54}, "neighbours": {"Sr": "6 N at 2.54 to 2.80 Å", "Cr": "4 N (2 at 1.74 and 2 at 1.79 Å) [CrN₄ tetrahedron, angles 101 to 121°]", "N1": "2 Cr at 1.79 Å (180° apart) and 4 Sr at 2.72 Å", "N2": "1 Cr at 1.74 Å and 4 Sr (1 at 2.54, 1 at 2.58 and 2 at 2.80 Å)"}, "shortest_distances_of_other_pairs_Å": {"Sr–Cr": 3.23, "Sr–Sr": 3.36, "Cr–Cr": 3.59}, "lowest_mixture_of_other_formulas": [{"formula": "Sr5Cr2N7", "space_group": "P-1", "share_of_atoms": 0.933, "formation_energy_eV_per_atom": -1.092, "structure_is_by_analogy": true}, {"formula": "CrN", "space_group": "Fm-3m", "share_of_atoms": 0.067, "formation_energy_eV_per_atom": -0.862, "structure_is_from": "the Materials Project"}], "energy_above_that_mixture_meV_per_atom": 87}, "measured": ["Measured on Sr2CrN3 (P-1): volume 15.60 Å³/atom (173 K, diffraction)."], "structure": {"cell": {"a": 11.424, "b": 6.155, "c": 5.549}, "sites": [["Sr", "8g", 0.1472, 0.2638, 0.25], ["Cr", "4c", 0, 0.8155, 0.25], ["N", "4a", 0, 0, 0], ["N", "8g", 0.1323, 0.6754, 0.25]], "relaxed_in": "r²SCAN", "before_relaxation": {"source": "a guess, made by putting other elements into another crystal's structure, and relaxing or resizing it with learned potentials", "space_group": "Cmcm", "cell": {"a": 11.427, "b": 6.197, "c": 5.586}, "sites": [["Sr", "8g", 0.1473, 0.2648, 0.25], ["Cr", "4c", 0, 0.8155, 0.25], ["N", "4a", 0, 0, 0], ["N", "8g", 0.1332, 0.678, 0.25]]}}, "notes_on_the_results": {"notes": ["Through its 6 N, Sr shares edges with 5 Sr and 3 Cr, and corners with 8 Sr (Sr–N–Sr 98 to 180°) and 2 Cr. Through its 4 N, Cr shares edges with 6 Sr, and corners with 4 Sr and 2 Cr (Cr–N–Cr 180°).", "The crystal lies 104 meV per atom above another structure of this formula, a measured one (COD 7012865) in space group P-1. That structure has a formation energy of −1.094 eV per atom and 15.6 Å³ per atom, and is listed with 12 atoms in its primitive cell. On its own mesh of k-points, that structure's gap is 0.9 eV in r²SCAN (a full calculation, which looks between those k-points, may find it up to 1 eV narrower, or closed).", "The relaxed crystal is itself among the listed phases, one built by analogy with a form of Mg₂CrN₃.", "The magnetic order is undecided, since the lowest states are too close to rank with confidence. DFT often gives a metal weak moments that the real one lacks, so this one's may not be real."]}, "run_times": {"relaxation_and_ground_state": ["The learned potential PET-OMat, first guess at the structure, which DFT may not use (12 atoms): 7 s on 4 vCPUs (Intel Xeon).", "r²SCAN single point, 2 runs (12 atoms): 8 s (240 k-points, light settings) and 13 s (48 k-points, spin-polarised) on 4 vCPUs (AMD EPYC).", "r²SCAN single point, 20 runs: from 4 s (12 atoms, 240 k-points, spin-polarised, light settings) to 22 s (24 atoms, 128 k-points, spin-polarised, light settings) on 16 vCPUs, summing to 4.4 min.", "r²SCAN relaxation, 5 runs: from 6 s (12 atoms, 192 k-points, 4 steps) to 67 s (24 atoms, 256 k-points, spin-polarised, 4 steps) on 16 vCPUs (AMD EPYC), summing to 2.5 min.", "r²SCAN single point with band energies (12 atoms, 512 k-points, bands at 202 k-points, spin-polarised): 26 s on 16 vCPUs (AMD EPYC).", "Together these used 2.0 vCPU-hours."]}}